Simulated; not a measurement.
{"series": "Knocking atoms off bare Cu(100), then modified (added Cl: 16 in the cell, or 15.8 per nm²), along the normal", "what_changes": "the kicked atoms", "about": "These values are gathered from the members' own records, and the series may have further members that aren't given here. A pair of members is compared in the methods that have both. The methods disagree on it if two put it in opposite orders, each by more than any stated margin, and it's otherwise too close to tell if one is within that margin. Signs are counted likewise. A percentage is null where the mean size is within the margin. Agreement between methods doesn't show that they're right.", "quantities": [{"quantity": "the frozen removal energy, in eV", "methods_and_checks": ["In VASP, on few k-points. The energy to take the kicked atoms far away with every atom frozen, theirs and the slab's, as single points on the r²SCAN structure. The slab and the free atoms are each neutral, and each the lowest that a few starting spins led to. The other methods start from r²SCAN's electronic states, and only rVV10 has long-range dispersion. Nothing relaxes, so it's more than a desorption energy. It can't be measured."], "members": [{"member": "Cl from atom 90, with 2 bonds to Cu", "r²SCAN": 4.34, "r²SCAN+rVV10": 4.48, "PBEsol": 4.57, "RPBE": 3.75}, {"member": "Cu from atom 77, with 5 bonds to Cl and Cu", "r²SCAN": 5.12, "r²SCAN+rVV10": 5.33, "PBEsol": 5.24, "RPBE": 3.9}], "agreement": {"margin": 0.1, "all methods": {"on_each_member's_sign": {"agree": 2, "disagree": 0}, "on_each_pair's_order": {"agree": 1, "disagree": 0}}, "r²SCAN+rVV10 against r²SCAN": {"on_each_member's_sign": {"agree": 2, "disagree": 0}, "on_each_pair's_order": {"agree": 1, "disagree": 0}, "mean_difference": 0.175, "mean_absolute_difference_as_percent_of_the_mean_size": 3.7, "mean_absolute_difference_in_changes_between_members_as_percent_of_their_mean_size": 9.0}, "PBEsol against r²SCAN": {"on_each_member's_sign": {"agree": 2, "disagree": 0}, "on_each_pair's_order": {"agree": 1, "disagree": 0}, "mean_difference": 0.175, "mean_absolute_difference_as_percent_of_the_mean_size": 3.7, "mean_absolute_difference_in_changes_between_members_as_percent_of_their_mean_size": 14.1}, "RPBE against r²SCAN": {"on_each_member's_sign": {"agree": 2, "disagree": 0}, "on_each_pair's_order": {"agree": 1, "disagree": 0}, "mean_difference": -0.905, "mean_absolute_difference_as_percent_of_the_mean_size": 19.1, "mean_absolute_difference_in_changes_between_members_as_percent_of_their_mean_size": 80.8}}}]}